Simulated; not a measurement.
{"formula": "YVSn", "space_group": "P4/nmm", "property": "optical response and colour of a metal", "method": {"name": "r²SCAN", "program": "dft", "known_error": "In our tests on 21 metals, its reflectance near 633 nm missed the measured one by 4 percentage points in the median, but by 19 to 28 in copper, TiN and AuAl₂, and in an earlier test by 38 in VN."}, "notes": ["The spectrum is that of independent particles, without local fields or spin–orbit coupling. The free electrons' damping isn't calculated, but taken as 0.1 eV. The transitions between bands are smeared by 0.1 eV, and their lifetimes, which would smooth peaks and dips, are left out.", "A reflectance is a flat surface's at normal incidence, and the colour is that of its mirror reflection in daylight. They and ε are means over polarisations. The film is free-standing and has that mean ε, and the sunlight is AM1.5G. The sphere is far smaller than the wavelength, and a value for a range is a mean over photon energy. The dip is the lowest clear local minimum from 390 to 750 nm, and its place is only rough.", "These are the figures of the magnetic order that is given, and can change much with that order. The plasma energy and colour can be far off if the moments are false.", "The lowest plasmon is taken as the first energy at which ε₁ rises through zero with an ε₂ under 2, or under 5 if that zero is sharp. The strongest peak of energy loss can lie far higher. Over 8 eV ε₁ often grazes zero, so the plasmon can be many eV wide, and another zero could have counted. Its energy hasn't been tested against measurement.", "The remaining notes are on the crystal's structure and ground state.", "r²SCAN can give a metal moments that are too large, or that the real one lacks, and can choose the wrong order.", "r²SCAN's large moments on V made several metals' volumes over 5% too large in our tests."], "structure": {"origin_choice": 2, "cell": {"a": 4.231, "c": 7.834}, "sites": [["Y", "2c", 0.25, 0.25, 0.3424], ["V", "2a", 0.75, 0.25, 0], ["Sn", "2c", 0.25, 0.25, 0.7582]], "relaxed_in": "r²SCAN", "starting_structure": "a guess, made by putting other elements into a known structure and scaling its cell"}, "values": {"unscreened_plasma_energy_of_free_electrons_eV": 2.25, "polarisation_of_plasmon_and_onset": "none, as they are those of the mean ε", "lowest_plasmon_eV": 14.76, "interband_onset_eV": null, "reflectance_percent": {"450 nm": 47, "550 nm": 40, "633 nm": 44, "650 nm": 45}, "permittivity_at_633_nm": {"ε1": 2.9, "ε2": 13}, "dip_in_reflectance": {"wavelength_nm": 570, "reflectance_percent": 40}, "interband_ε2": {"0.5 eV": 11, "0.75 eV": 27, "1 eV": 21, "1.25 eV": 20, "1.5 eV": 19, "2 eV": 13, "3 eV": 13, "5 eV": 6.1}, "colour_CIELAB": {"L*": 70, "a*": 4, "b*": -6, "C*": 7}, "sunlight_absorbed_by_an_opaque_piece_percent": 53, "daylight_through_a_10_nm_film_percent": 34, "width_of_hyperbolic_range_eV": 0.0, "absorption_of_a_small_sphere_in_water_um2_per_um3": {"400 to 700 nm": 15, "700 to 1350 nm": 5.6}, "mean_interband_ε2_from_800_to_2500_nm": 21}, "ground_state": {"method": "r²SCAN", "program": "dft", "energy_above_hull_meV_per_atom": 112, "magnetic_order": "antiferromagnetic"}, "notes_on_the_results": {"notes": ["The free electrons' plasma energy is 2.25 eV (2.2 across c and 2.3 along c). The mean ε₁ first rises through zero at 0.43 eV, but with an ε₂ of 16 that is too damped to count as a plasmon. The lowest zero that is sharp, or has little loss, is the plasmon at 14.76 eV.", "Up to 8 eV, the mean ε₂ of the transitions between bands has local peaks of 32 at 0.8 eV, 16 at 2.6 eV and 9.3 at 6.5 eV. It is already over 1 at 0.3 eV, the lowest energy that is looked at, so no onset is given. A clear window, in which it stays under 1 just above the plasmon, is looked for only where the plasmon lies under 5 eV.", "Between 0.5 and 5 eV, a small sphere of it in water absorbs with its most prominent peak at 4.84 eV, where its cross-section for each volume is 64 μm² per μm³ and ε is −0.58 + 6.0i for the polarisation that absorbs most. The sphere's plasmon needs ε₁ near −3.5 and a small ε₂.", "From 4.28 eV to 4.90 eV, ε₁ is negative for one polarisation and positive for another, and that is the widest of several such stretches. But to count as hyperbolic it has to be larger in size than ε₂ in both, and no such range is 0.05 eV wide. Within that stretch it comes nearest at 4.62 eV, where ε is −1.2 + 8.0i across c and 1.1 + 7.5i along c."]}, "run_times": {"this_property": ["r²SCAN single point with independent-particle optics (6 atoms, 648 k-points, 324-point k-mesh for the optics, 99 bands, k·p interpolation between the k-points, spin-polarised): 2.2 min on 4 vCPUs (AMD EPYC)."]}}